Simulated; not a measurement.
{"formula": "Cu3Al", "space_group": "Pmmn", "property": "dilute substitutional solute", "of": {"solute": "Sc"}, "method": {"name": "r²SCAN supercell, relaxed in a fixed cell and corrected for its strain", "program": "dft", "known_error": "In pure non-magnetic metals, plain r²SCAN missed 22 measured heats of solution by 0.13 eV on average and up to 0.5, 32 changes of volume by 0.6 Å³ and up to 3.8, with transition metals' the worst, and 18 bindings with a vacancy by 0.07 eV and up to 0.2, and all three heats at saturation were 0.3 to 0.7 eV too high; no compound was checked."}, "notes": ["One atom of Sc took the place of one of Al or Cu in a supercell of 64 atoms that repeats every 9.8 Å, and the atoms were relaxed in the fixed cell. Each of three unlike sites was calculated.", "An element's sites are numbered in the order in which the structure lists them."], "structure": {"origin_choice": 2, "cell": {"a": 4.189, "b": 5.119, "c": 4.492}, "sites": [["Cu", "2a", 0.25, 0.25, 0.1661], ["Cu", "4e", 0.25, 0.0009, 0.6627], ["Al", "2b", 0.25, 0.75, 0.1632]], "relaxed_in": "r²SCAN", "starting_structure": "a calculated one from the Materials Project"}, "values": {"replaces": "Al", "heat_of_solution_from_its_element_eV": -0.28, "chemical_potential_of_the_replaced_atom_for_that_heat_from_its_element_eV": -0.69, "heat_of_solution_at_saturation_eV": 0.77, "change_of_volume_Å3_per_solute_atom": 7.0}, "ground_state": {"method": "r²SCAN", "program": "dft", "energy_above_hull_meV_per_atom": 0, "magnetic_order": "none"}, "notes_on_the_results": {"notes": ["Its heat of solution on Al is −0.28 eV, counted from hcp Sc (space group P6_3/mmc, ferromagnetic in r²SCAN, unlike the real metal; the moments lower that metal by about 40 meV per Sc atom), so dissolving it gives off heat. That is for the growth of the host that favours the solute most, with a chemical potential, counted from the element at 0 K, of −0.69 eV for Al, in equilibrium with solid Cu₁₀Al₃ (structure by analogy). The heat would be 0.41 eV on Cu2 and 0.51 eV on Cu1, in the growth that favours each. So those differences needn't be site preferences. The Sc prefers the site of Al to that of Cu2 by 0.72 eV where the host is grown poorest in Al, and the site of Al to that of Cu2 by 0.60 eV where it is poorest in Cu. At saturation the heat on Al is 0.77 eV, with chemical potentials, counted from the elements at 0 K, of −1.05 eV for Sc and −0.69 eV for Al, in equilibrium with solid Cu₁₀Al₃ (structure by analogy) and solid Sc₆Cu₁₆Al₇ (structure by analogy). That heat depends on how stable solid Cu₁₀Al₃ and solid Sc₆Cu₁₆Al₇ really are, for which only a predicted structure was used. The higher the heat at saturation, the less dissolves.", "With the Sc on Al, relaxing moves the nearest atoms: 12 Cu by 0.07 Å outwards on average. The Sc ends 0.04 Å off the site, and as nearest neighbours has 12 Cu at 2.62 to 2.66 Å. By the cell's stress and the host's bulk modulus, each atom of Sc would swell the crystal by 7.0 Å³, or 58% of a mean atom's volume. For the fixed cell's strain, 0.02 eV has been taken off its energy there. The Sc has next to no moment.", "On Cu2 the Sc would change the volume by +11.7 Å³, and has 8 Cu at 2.60 to 2.67 Å and 4 Al at 2.72 to 2.76 Å. On Cu1 it would change the volume by +12.1 Å³, and has 8 Cu at 2.57 to 2.71 Å and 4 Al at 2.71 to 2.79 Å.", "No site between the atoms was calculated. Each cell was relaxed again after the Sc had been pushed 0.3 Å off its place, so that no symmetry could hold it. That gained no more than 0.02 eV. A lower form may still have been missed. Zero-point motion and the entropy of vibrations are left out."]}, "run_times": {"this_property": ["Choice of a supercell: 3 s on 16 vCPUs (AMD EPYC).", "r²SCAN single point (8 atoms, 1,728 k-points): 33 s on 4 vCPUs (Intel Xeon 6975P-C).", "r²SCAN single point, 8 runs: from 13 s (8 atoms, 1,728 k-points) to 4.6 min (64 atoms, 6×6×6 k-mesh) on 16 vCPUs (AMD EPYC), summing to 19 min.", "r²SCAN relaxation in a fixed cell, 9 runs (64 atoms, 3×3×3 k-mesh): from 62 s (4 steps) to 3.4 min (5 steps) on 16 vCPUs (AMD EPYC), summing to 17 min.", "Together these used 9.8 vCPU-hours.", "Its runs, timed or not, include those on the perfect crystal, but not any shared ones behind its elements' energies and its competing phases."]}}